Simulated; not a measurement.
{"material": "amorphous SiO₂/largely crystalline HfO₂ with an oxide layer of 75% Ag and 25% B", "family": "dipole layers between amorphous silica and largely crystalline hafnia", "design": {"dopant": "B", "codopant": "Ag", "share": 75}, "added_cations_1e14_per_cm2": {"Ag": 5.44, "B": 1.81}, "method": "Learned potentials made this structure. NEP89 quenched the two films, and PET-MAD relaxed them, and then, with every mass set to 25 u, melted the middle of the stack at 5000 K, held it at 3200 K for 4.5 ps, cooled it to 1400 K in 9 ps and then to 100 K, and relaxed it. r²SCAN at 500 eV (PAW, Γ point, dipole correction) then relaxed it for up to 12 steps, towards 0.12 eV/Å. Atoms tagged 0 stayed where the potentials put them, and those tagged 2 moved as one body. The undoped stacks' and crystalline oxides' values were calculated beforehand in the DFT code, with the same PAW files. A threshold shift is the vacuum step of a blank, which is the same stack with a layer of HfO₂, less this stack's.", "check_against_measurements": "This method missed its check: for six elements, differences between mean shifts were 0.32 V off, where 0.25 was allowed and predicting no change gives 0.44. That supports a large change's direction, and not its size. The other quantities are unchecked. No measured shift was compared for Ag. No measured shift was compared for B.", "limits": "There is no silicon channel, gate metal or fixed charge, and the layer was put at the interface by hand. The potentials have no explicit long-range electrostatics. PET-MAD's energies favour large dipoles more than r²SCAN's do, so it probably exaggerates differences between layers. The slab's free faces can set its gap. The melt's height is fixed by an assumed volume for each oxide, which the added thickness mostly repeats.", "note": "This is one small glass. Its step scatters from glass to glass by 0.6 to 1.2 V, depending on the layer, so only the mean of many is a prediction. A state's shares are as the DFT code divides it among the atoms, and another division would give other shares.", "zero_of_the_shifts": "The blank only adds HfO₂ to HfO₂, which should shift nothing, yet its vacuum step lies 0.26 ± 0.05 V from that of the stack with no layer, for an unknown cause. So the zero of these shifts is unsure by about that much, and those from the blank were mostly more negative than the measured ones.", "threshold_shift_of_all_cells_V": {"mean": -0.777, "standard_error": 0.094, "cells": 124, "mean_from_the_stack_with_no_layer": -0.51}, "r2SCAN": {"vacuum_step_hafnia_less_silica_eV": 0.614, "slab_gap_eV": 1.974, "highest_filled_state_shares": {"O": 0.57, "Si": 0.0, "Hf": 0.02, "Ag": 0.4, "B": 0.01}, "lowest_empty_state_shares": {"O": 0.45, "Si": 0.07, "Hf": 0.01, "Ag": 0.47, "B": 0.0}, "threshold_shift_V": -2.291, "largest_force_left_eV_per_angstrom": 0.326, "dopants": {"Ag": {"effective_coordination_number": 2.66, "oxygen_bond_angstrom": 2.289, "share_of_its_oxygens_on_Si": 0.67, "share_of_its_oxygens_on_Hf": 0.25}, "B": {"effective_coordination_number": 2.98, "oxygen_bond_angstrom": 1.38, "share_of_its_oxygens_on_Si": 0.0, "share_of_its_oxygens_on_Hf": 0.83}}, "Si_O_Si_bridges": 45, "oxygens_on_one_Si": 6, "O_O_bonds": 0}, "structure_from_the_learned_potentials": {"cell_angstrom": [10.5, 10.5, 29.0], "elements": "O O O O Si O O Si Si Si O O Si O O O O Si Si O O O O O Si Si O Si O O O O O Si Si Si O Si Si Si Si O O O O O O Si O O O O O O O O O O Si Si Si O O Si O O Si O O O Si O O O Hf O O Hf O O O Hf O O Hf O Hf Hf O O O O Hf Hf Hf O O O Hf Hf O O O O O O O Hf Hf Hf Hf O O Hf Hf O O O O Hf O O Hf Hf O Hf O Hf O O O Hf O O O O O O Hf O O O O O Ag O O O Ag O Ag Ag Ag Ag B O O B", "tags": "01001011111001110110111010011010100000000111001001101010000100000110111021211212122221222112111221122222221111111222111112112112121212122222121111111111111111", "positions_angstrom": [[6.782, 2.084, 7.664], [3.483, 5.054, 15.244], [2.41, 1.189, 8.461], [6.141, 0.869, 5.424], [4.583, 4.803, 14.113], [6.708, 7.78, 6.693], [6.549, 7.134, 11.646], [10.359, 1.008, 11.698], [10.214, 5.492, 9.928], [7.144, 8.598, 11.941], [0.843, 4.57, 13.6], [4.824, 8.987, 5.545], [7.979, 6.825, 7.111], [5.155, 1.865, 12.128], [4.667, 6.079, 10.194], [10.476, 7.108, 10.26], [10.348, 5.186, 8.346], [2.428, 0.349, 9.889], [8.862, 7.38, 9.984], [9.706, 1.882, 8.067], [1.325, 0.738, 11.002], [7.829, 8.755, 13.369], [8.569, 5.737, 10.204], [5.014, 4.557, 7.861], [5.31, 0.584, 11.167], [10.426, 5.354, 6.731], [1.465, 5.712, 6.279], [10.337, 4.019, 12.494], [2.148, 9.293, 9.488], [2.702, 5.34, 8.556], [0.339, 4.464, 10.953], [10.083, 3.88, 6.174], [10.475, 2.402, 12.449], [9.359, 0.531, 8.901], [7.016, 2.098, 6.051], [4.957, 0.007, 6.152], [5.346, 5.989, 5.603], [6.513, 0.741, 8.521], [1.21, 9.049, 8.184], [5.143, 7.518, 6.212], [9.977, 2.309, 6.52], [8.308, 8.633, 10.792], [9.718, 10.46, 12.726], [8.822, 4.456, 12.772], [9.336, 6.486, 6.235], [7.905, 10.429, 8.54], [3.866, 0.282, 10.567], [2.366, 6.455, 7.43], [0.948, 1.643, 6.185], [6.02, 9.746, 11.679], [6.193, 1.257, 9.983], [7.331, 5.355, 7.3], [2.99, 9.981, 15.898], [8.602, 1.874, 5.711], [4.002, 3.571, 10.191], [1.222, 7.476, 7.975], [6.362, 3.542, 5.651], [3.753, 7.246, 7.076], [2.174, 0.802, 6.865], [5.453, 5.983, 11.656], [5.979, 4.816, 6.581], [10.334, 9.829, 8.46], [5.356, 10.391, 7.75], [4.13, 4.898, 9.178], [1.809, 9.721, 6.837], [4.709, 6.123, 13.078], [4.659, 3.354, 11.704], [3.577, 0.885, 6.045], [9.347, 1.037, 10.417], [5.966, 4.395, 11.597], [8.539, 10.185, 13.888], [8.545, 7.534, 8.43], [7.63, 5.679, 21.749], [0.55, 9.895, 17.545], [2.378, 6.798, 22.046], [1.072, 5.09, 16.734], [5.992, 9.266, 19.232], [9.38, 1.546, 22.047], [0.894, 4.983, 19.211], [7.628, 8.205, 21.557], [9.302, 6.664, 16.317], [4.128, 4.214, 23.146], [4.12, 2.958, 21.563], [5.878, 8.171, 23.509], [2.378, 1.549, 22.047], [5.86, 1.875, 19.945], [5.88, 6.796, 22.041], [4.127, 9.463, 23.144], [2.381, 5.364, 23.576], [9.316, 1.783, 19.933], [3.894, 1.582, 17.795], [0.625, 8.204, 21.56], [7.748, 8.367, 19.31], [9.353, 0.456, 18.182], [0.472, 3.082, 19.458], [5.881, 5.362, 23.569], [0.626, 2.955, 21.565], [7.297, 0.703, 13.969], [10.23, 8.447, 16.256], [5.879, 1.547, 22.046], [9.379, 2.919, 23.517], [2.376, 8.171, 23.515], [5.878, 0.111, 23.572], [2.379, 0.113, 23.573], [4.128, 0.432, 21.754], [7.628, 2.955, 21.562], [3.546, 4.42, 18.529], [2.216, 0.836, 17.139], [4.097, 2.754, 19.344], [1.783, 4.066, 15.272], [2.44, 5.966, 18.138], [7.772, 1.695, 17.744], [3.796, 3.798, 12.981], [0.628, 9.46, 23.144], [7.629, 9.459, 23.142], [9.379, 0.109, 23.574], [0.72, 7.4, 17.91], [1.986, 2.188, 15.686], [6.316, 4.476, 19.119], [7.547, 2.868, 19.372], [5.826, 6.741, 19.905], [7.629, 0.43, 21.755], [0.839, 8.668, 19.479], [4.18, 8.428, 19.357], [9.378, 8.168, 23.512], [9.712, 5.87, 18.182], [9.337, 9.928, 15.23], [7.63, 4.213, 23.142], [2.38, 7.118, 19.938], [9.377, 5.362, 23.571], [9.115, 4.05, 18.75], [0.629, 4.211, 23.149], [0.443, 1.843, 17.884], [5.877, 2.922, 23.514], [2.278, 2.091, 19.931], [0.629, 0.428, 21.754], [0.63, 5.677, 21.756], [2.377, 2.922, 23.519], [9.38, 6.796, 22.042], [4.12, 8.207, 21.56], [9.499, 9.683, 19.773], [4.127, 5.681, 21.754], [7.55, 6.421, 18.396], [2.575, 9.674, 19.221], [7.389, 3.784, 9.72], [1.338, 8.441, 15.073], [8.514, 9.106, 17.592], [3.216, 9.175, 13.722], [5.055, 10.479, 14.516], [9.494, 7.042, 19.867], [6.675, 2.815, 16.176], [7.689, 2.747, 13.52], [2.189, 8.358, 12.047], [8.645, 5.514, 14.676], [6.524, 5.827, 19.113], [5.961, 4.219, 14.638], [3.855, 7.33, 17.787], [2.5, 9.166, 14.879]]}, "structure_after_r2SCAN": {"cell_angstrom": [10.5, 10.5, 29.0], "elements": "O O O O Si O O Si Si Si O O Si O O O O Si Si O O O O O Si Si O Si O O O O O Si Si Si O Si Si Si Si O O O O O O Si O O O O O O O O O O Si Si Si O O Si O O Si O O O Si O O O Hf O O Hf O O O Hf O O Hf O Hf Hf O O O O Hf Hf Hf O O O Hf Hf O O O O O O O Hf Hf Hf Hf O O Hf Hf O O O O Hf O O Hf Hf O Hf O Hf O O O Hf O O O O O O Hf O O O O O Ag O O O Ag O Ag Ag Ag Ag B O O B", "tags": "01001011111001110110111010011010100000000111001001101010000100000110111021211212122221222112111221122222221111111222111112112112121212122222121111111111111111", "positions_angstrom": [[6.782, 2.084, 7.664], [3.486, 5.354, 15.177], [2.41, 1.189, 8.461], [6.141, 0.869, 5.424], [4.551, 4.972, 14.062], [6.708, 7.78, 6.693], [6.614, 7.146, 11.617], [10.414, 1.071, 11.667], [10.199, 5.495, 9.927], [7.163, 8.631, 11.898], [0.96, 4.636, 13.611], [4.824, 8.987, 5.545], [7.979, 6.825, 7.111], [5.136, 1.913, 12.102], [4.706, 6.112, 10.128], [10.481, 7.109, 10.244], [10.348, 5.186, 8.346], [2.445, 0.35, 9.883], [8.865, 7.37, 9.984], [9.706, 1.882, 8.067], [1.364, 0.839, 10.976], [7.872, 8.841, 13.314], [8.565, 5.736, 10.216], [5.014, 4.557, 7.861], [5.307, 0.604, 11.177], [10.426, 5.354, 6.731], [1.465, 5.712, 6.279], [10.42, 4.096, 12.542], [2.144, 9.315, 9.476], [2.702, 5.34, 8.556], [0.356, 4.485, 10.966], [10.083, 3.88, 6.174], [10.395, 2.461, 12.458], [9.359, 0.531, 8.901], [7.016, 2.098, 6.051], [4.957, 0.007, 6.152], [5.346, 5.989, 5.603], [6.513, 0.741, 8.521], [1.21, 9.049, 8.184], [5.143, 7.518, 6.212], [9.977, 2.309, 6.52], [8.333, 8.661, 10.759], [9.882, 10.41, 12.631], [8.939, 4.631, 12.888], [9.336, 6.486, 6.235], [7.905, 10.429, 8.54], [3.866, 0.289, 10.583], [2.366, 6.455, 7.43], [0.948, 1.643, 6.185], [5.994, 9.723, 11.627], [6.201, 1.24, 9.991], [7.331, 5.355, 7.3], [2.974, 10.434, 16.239], [8.602, 1.874, 5.711], [3.972, 3.607, 10.212], [1.222, 7.476, 7.975], [6.362, 3.542, 5.651], [3.753, 7.246, 7.076], [2.174, 0.802, 6.865], [5.474, 6.035, 11.585], [5.979, 4.816, 6.581], [10.334, 9.829, 8.46], [5.356, 10.391, 7.75], [4.13, 4.898, 9.178], [1.809, 9.721, 6.837], [4.682, 6.237, 12.971], [4.649, 3.408, 11.712], [3.577, 0.885, 6.045], [9.353, 1.105, 10.413], [5.957, 4.441, 11.59], [8.599, 10.3, 13.712], [8.545, 7.534, 8.43], [7.666, 6.309, 21.824], [0.513, 10.427, 17.633], [2.414, 7.428, 22.121], [1.115, 5.598, 16.8], [6.005, 9.854, 19.28], [9.416, 2.176, 22.122], [0.907, 5.573, 19.298], [7.664, 8.835, 21.632], [9.349, 7.146, 16.331], [4.164, 4.844, 23.221], [4.156, 3.588, 21.638], [5.915, 8.8, 23.584], [2.414, 2.179, 22.122], [5.908, 2.483, 20.027], [5.916, 7.426, 22.116], [4.164, 10.093, 23.219], [2.417, 5.994, 23.651], [9.347, 2.388, 20.019], [4.032, 2.165, 17.907], [0.661, 8.834, 21.635], [7.75, 8.944, 19.399], [9.376, 1.034, 18.309], [0.506, 3.667, 19.545], [5.918, 5.992, 23.645], [0.662, 3.585, 21.64], [7.423, 0.875, 13.529], [10.203, 8.975, 16.367], [5.916, 2.177, 22.121], [9.415, 3.549, 23.593], [2.412, 8.801, 23.59], [5.914, 0.741, 23.648], [2.416, 0.743, 23.649], [4.164, 1.062, 21.829], [7.664, 3.585, 21.637], [3.577, 5.001, 18.524], [2.301, 1.313, 17.458], [4.156, 3.379, 19.426], [1.786, 4.422, 15.43], [2.451, 6.544, 18.213], [7.78, 2.24, 17.861], [3.814, 3.882, 12.993], [0.664, 10.09, 23.22], [7.665, 10.089, 23.218], [9.416, 0.739, 23.649], [0.729, 7.94, 17.973], [2.047, 2.601, 15.912], [6.334, 5.065, 19.188], [7.58, 3.462, 19.474], [5.885, 7.342, 19.968], [7.665, 1.06, 21.831], [0.824, 9.219, 19.556], [4.196, 9.024, 19.416], [9.414, 8.798, 23.587], [9.728, 6.42, 18.258], [9.275, 10.226, 15.132], [7.666, 4.843, 23.218], [2.408, 7.728, 19.998], [9.414, 5.992, 23.647], [9.157, 4.596, 18.774], [0.665, 4.841, 23.224], [0.474, 2.366, 18.017], [5.914, 3.552, 23.589], [2.324, 2.69, 19.968], [0.665, 1.058, 21.83], [0.667, 6.307, 21.831], [2.414, 3.552, 23.594], [9.417, 7.426, 22.118], [4.156, 8.837, 21.635], [9.492, 10.264, 19.878], [4.164, 6.311, 21.83], [7.596, 6.989, 18.462], [2.574, 10.28, 19.244], [7.961, 3.322, 11.078], [1.387, 8.95, 15.191], [8.547, 9.654, 17.663], [3.394, 9.565, 14.064], [5.331, 10.515, 14.267], [9.537, 7.644, 19.929], [6.432, 3.19, 16.436], [7.531, 3.027, 13.894], [1.81, 8.446, 12.929], [8.954, 5.915, 14.67], [6.561, 6.412, 19.177], [5.919, 4.418, 14.66], [3.873, 7.904, 17.863], [2.608, 9.655, 15.19]]}, "run_times": ["melt and quench of 2 cells with the learned potential PET-MAD, 64 runs (158 atoms): 3,214 to 6,331 s each on 4 vCPUs (AMD EPYC, Intel Xeon).", "r²SCAN relaxation, 126 runs (158 atoms): 135 to 856 s each on 16 vCPUs (AMD EPYC, Intel Xeon).", "HSE06 single point, 4 runs (158 atoms): 378 to 540 s each on 16 vCPUs (AMD EPYC)."]}